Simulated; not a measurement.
{"formula": "BaMnCl5", "space_group": "Cc", "property": "effective masses", "method": {"name": "r²SCAN+U+rVV10 without spin–orbit coupling or phonons, as the bare bands' conductivity masses, averaged over each edge's carriers at 300 K", "program": "The DFT code and BoltzTraP2 26.3.1"}, "notes": ["A carrier's mass is the harmonic mean over directions.", "The distance to the next band is the least at one k-point, among the states within 0.1 eV of the edge.", "The moments are held in their order, which a real crystal may have lost at 300 K. Another order, even of nearly the same energy, can halve or double a heavy mass.", "Values are capped at 50 mₑ. A heavier mass is only rough, and the interpolation's noise can make it far too light.", "These masses can depend strongly on the U, and with the same U two codes differed by a quarter in one of our tests. Real carriers in such a crystal may hop as small polarons, which are left out.", "The remaining notes are on the crystal's structure and ground state.", "In our tests on five chlorides and bromides, the gap in r²SCAN with a U was up to 1.5 eV too narrow.", "r²SCAN+U+rVV10 can choose the wrong magnetic order, or give one to a crystal that really has none."], "caution": "Some of these results are doubtful; see the notes after them.", "values": {"electron_mass_mₑ": 4.6, "electron_masses_by_direction_mₑ": {"along b": 1.6, "at 12° from the normal to the bc plane": "over 50", "at 12° from c": "over 50"}, "electron_density_of_states_mass_mₑ": 11, "effective_density_of_conduction_states_at_300_K_per_cm3": 8.7e+20, "distance_to_the_next_conduction_band_of_its_spin_eV": 0.0, "hole_mass_mₑ": 3.0, "hole_masses_by_direction_mₑ": {"at 4° from [10−1]": 1.2, "at 5° from [101]": 9.8, "along b": 20}, "hole_density_of_states_mass_mₑ": 7.2, "effective_density_of_valence_states_at_300_K_per_cm3": 4.9e+20, "distance_to_the_next_valence_band_of_its_spin_eV": 0.0}, "structure": {"cell": {"a": 10.875, "b": 6.453, "c": 11.077, "beta": 116.77}, "sites": [["Ba", "4a", 0, 0.0254, 0], ["Mn", "4a", -0.0003, 0.4972, 0.26], ["Cl", "4a", 0.1262, 0.1993, 0.2988], ["Cl", "4a", 0.1947, 0.3108, 0.8612], ["Cl", "4a", 0.307, 0.1901, 0.6344], ["Cl", "4a", 0.3757, 0.2993, 0.1996], ["Cl", "4a", 0.4961, 0.0305, 0.9902]], "relaxed_in": "r²SCAN+U+rVV10 (U = 1.7 eV on Mn)", "starting_structure": "a calculated one from the Alexandria database"}, "ground_state": {"method": "r²SCAN+U+rVV10", "program": "dft", "energy_above_hull_meV_per_atom": 12, "magnetic_order": "antiferromagnetic"}, "notes_on_the_results": {"notes": ["Electrons: 1.55 mₑ along b, 310 at 12° from the normal to the bc plane and 980 at 12° from c, with a harmonic mean of 4.62. Their density-of-states mass, with all bands and valleys, is 10.6 mₑ. Two bands of one spin meet at the edge, to within 5 meV.", "The gap of these bands, 1.38 eV, is well under HSE06's, 2.41, but HSE06 can overstate the gaps of such compounds, so either may be the nearer.", "The magnetic cell is twice as large as the crystal's primitive cell. That folds the bands, so the next band can be the same one, brought from another wavevector."], "on_the_method": {"known_error": "We have no test on magnets or on bands as narrow as its electrons' and holes', whose masses depend strongly on the functional and the U, and whose real carriers often hop as small polarons."}}, "run_times": {"this_property": ["r²SCAN+U+rVV10 single point with band energies, 9 runs (28 atoms, 60 k-points, spin-polarised): from 37 s (bands at 19 k-points) to 6.0 min (bands at 265 k-points) on 16 vCPUs, summing to 28 min.", "BoltzTraP2, band interpolation and Boltzmann transport (28 atoms, 22 bands, 510 irreducible k-points): 30 s on 4 vCPUs (AMD EPYC).", "Together these used 7.4 vCPU-hours."]}}